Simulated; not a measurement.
{"material": "HfO2, as a (111) film at +2% biaxial strain", "series": ["Fluorite oxides, in a cell of 32 formula units, as a (111) film at +2% strain: the host changes", "HfO2, in a cell of 32 formula units, as a film at +2% strain: the film's plane changes", "HfO2, in a cell of 32 formula units, as a (111) film: the strain changes"], "method": "Plane-wave PAW DFT in our DFT code, with static nuclei, in a neutral periodic cell of 32 formula units, Hf32O64. Structures were searched with the learned potential PET-MAD, which also proposed the steps, and relaxed on r²SCAN+rVV10's forces at the k-point (¼, ¼, ¼). Values in r²SCAN, PBEsol and LDA are each relaxed again in that functional, on its own lattice, and HSE06's are single points on the r²SCAN+rVV10 structures. Energies, gaps and charges are taken on four k-points that include Γ, after a search for lower electronic states, which also tries spin in the main method, and in the others if the gap is narrow. A gap is between the last filled and the first empty level there, a defect's included. The smooth cutoff is centred at 570 eV, or 510 eV in HSE06. The film is a bulk cell with no surfaces, whose plane is held at this strain from the same composition's stress-free polar phase (positive is tensile). It can stretch and shear out of that plane. The polar phase's long axis is a, its polar and spacer layers alternate along b, and its polar axis is c. Space groups are those of the pure oxides. The starting state was tested for a plateau by relaxing its atoms further, towards 0.001 eV/Å, and then its cell if they moved, and any fall of over 0.5 meV per formula unit was kept. The reversed states and any minimum on a route weren't tested so. Coordinations are Hoppe's effective ones, with their weighted bond lengths. Uniform reversal is a climbing elastic band on which the rows of anions along c are held in step, as is the ions' net shift along a and b. The atoms are otherwise free. A barrier is its top over the starting state. That top wasn't tested for a second unstable direction, so a lower way may lie beside it. The polarisation is half the charge that a reversal moves along c, by Berry phases. Those phases, and the images' and the reversed state's energies, are at (¼, ¼, ¼). The steepest slope is the field along c at which the band's own path would run downhill throughout. Nothing is relaxed in a field, so it only estimates the intrinsic coercive field. Real films switch by nuclei and moving walls, at lower fields. The free path holds no atoms, and its barrier depends on the cell's size. It was searched with PET-MAD, on which its way between the saddles rests. The other methods have only the saddle that is highest in the main one.", "known_errors": ["The checks against measurements give mean differences, for r²SCAN+rVV10 unless another method is named. Our marks were set beforehand. A value's is in brackets, and changes between compositions or stresses have to be within 50% of their size, with 80% going the right way.", "The polarisation by the tetragonal route, against spontaneous ones inferred from Y-doped HfO2 films: 12% off on 3 values (mark 20%). This met our marks.", "That polarisation, against √3 times the remanent one of (111) HfO2 films with Ce, Y or Zr: 2.1 times as large on 5 values (mark 20%); the changes are 46% off; 2 of 2 go the right way. This missed our marks. A remanent value counts only the part of a film that is polar and switches.", "The steepest slope of a uniform reversal's energy against its polarisation, on the route where it's least, against the coercive fields along c of (111) HfO2 films with Ce, Y or Zr: 7.7 times as large on 5 values (mark 50%). This missed our marks. Films switch by nuclei and moving walls.", "Barriers have no measured values. Other dopants weren't checked, nor the effects of vacancies or strain.", "VASP's r²SCAN+rVV10 differs by 4% on 22 barriers (of 74 meV per formula unit on average).", "In undoped crystals, on 24 barriers (of 106 meV per formula unit on average), the differences from the RPA are 5% for r²SCAN+rVV10, 7% for r²SCAN, 5% for PBEsol, 9% for LDA and 12% for HSE06.", "The free path is searched twice, the second time harder, and the lower sound one is kept. ", "Our DFT code warns that the Berry phases' mesh is coarse, but 2×2×4 k-points changed 15 polarisations by 0.3% at most.", "Another quasi-random arrangement of the dopants changed 48 uniform barriers by 11% on average, and 37 meV per formula unit at most."], "doubts": ["Some of these results are doubtful; see the notes after them."], "starting_state": {"r²SCAN+rVV10": {"a_b_c_A": [5.281, 5.06, 5.076], "angles_deg": [91.4, 91.4, 91.3], "volume_per_cation_site_A3": 33.88, "by_element": {"Hf": {"coordination": 6.7, "bond_A": 2.142, "bader_charge_e": 2.74}, "O": {"coordination": 3.4, "bond_A": 2.141, "bader_charge_e": -1.37}}, "mean_anion_shifts_from_fluorite_A": {"tetragonal_along_a": 0.361, "polar_along_c": 0.266, "antipolar_along_c": 0.269}, "mean_stress_in_the_plane_GPa": 7.1}, "gap_eV": {"r²SCAN+rVV10": 4.91, "HSE06": 6.08}}, "uniform_reversal": {"by the tetragonal structure": {"motion": "The threefold oxygens go back through their fluorite sites, and the same layers end polar.", "barrier_meV_per_formula_unit": {"r²SCAN+rVV10": 68.7, "r²SCAN": 67.2, "PBEsol": 63.7, "LDA": 64.2, "HSE06": 68.3}, "polarisation_uC_per_cm2": {"r²SCAN+rVV10": 48.6, "r²SCAN": 46.3, "PBEsol": 49.2, "LDA": 52.0}, "steepest_slope_as_a_field_there_and_back_MV_per_cm": {"r²SCAN+rVV10": [15.5, 15.5], "r²SCAN": [14.7, 14.6], "PBEsol": [14.4, 14.4], "LDA": [15.5, 15.5]}, "reversed_state's_energy_meV_per_formula_unit": {"r²SCAN+rVV10": 0.0, "r²SCAN": 0.0, "PBEsol": 0.0, "LDA": 0.0}, "r²SCAN+rVV10": {"tetragonal_minimum": "none, so the band may pass by other structures", "polarisation_normal_to_the_film_uC_per_cm2": 27.7, "anions'_mean_travel_against_the_cations_A": 0.532, "effective_charge_of_an_anion_over_that_travel_e": -1.93, "images": {"charge_switched_uC_per_cm2": [0.0, 6.7, 13.3, 20.6, 28.9, 38.2, 48.7, 59.2, 68.5, 76.7, 83.9, 90.6, 97.2], "energy_meV_per_formula_unit": [0.0, 8.4, 28.4, 50.5, 65.0, 68.5, 67.1, 68.5, 65.0, 50.6, 28.5, 8.5, 0.0], "largest_force_left_eV_per_A": 0.05}}, "top": {"r²SCAN+rVV10": {"a_b_c_A": [5.225, 5.079, 5.074], "angles_deg": [91.3, 92.0, 91.7], "volume_per_cation_site_A3": 33.61, "by_element": {"Hf": {"coordination": 6.2, "bond_A": 2.128, "bader_charge_e": 2.74}, "O": {"coordination": 3.1, "bond_A": 2.128, "bader_charge_e": -1.37}}, "mean_anion_shifts_from_fluorite_A": {"tetragonal_along_a": 0.302, "polar_along_c": 0.052, "antipolar_along_c": 0.052}, "mean_stress_in_the_plane_GPa": 3.7}, "gap_eV": {"r²SCAN+rVV10": 5.21, "HSE06": 6.38}}}, "with the layers changing roles": {"motion": "The spacer layers turn polar as the polar ones turn into spacers. Halfway is the Pbcn structure, or the tetragonal one where the antipolar shift vanishes.", "barrier_meV_per_formula_unit": {"r²SCAN+rVV10": 65.1, "r²SCAN": 41.4, "PBEsol": 63.5, "HSE06": 33.8}, "HSE06_along_the_band": {"about": "The r²SCAN+rVV10 top is image 4, where the start is 0. HSE06 was run on each inner image whose r²SCAN+rVV10 energy over the start is positive and exceeds 80% of HSE06's at that top, and its highest counts as its top. Its own path wasn't relaxed.", "energy_by_image_meV_per_formula_unit": {"2": 21.4, "3": 33.7, "4": 31.4, "5": 19.8, "6": 10.1, "7": 19.5, "8": 31.4, "9": 33.8, "10": 21.7}}, "polarisation_uC_per_cm2": {"r²SCAN+rVV10": 48.6, "r²SCAN": 46.3, "PBEsol": 49.2, "LDA": 52.0}, "steepest_slope_as_a_field_there_and_back_MV_per_cm": {"r²SCAN+rVV10": [14.5, 14.5], "r²SCAN": [11.0, 11.0], "PBEsol": [14.1, 14.2], "LDA": [19.2, 19.2]}, "reversed_state's_energy_meV_per_formula_unit": {"r²SCAN+rVV10": 0.0, "r²SCAN": 0.0, "PBEsol": 0.0, "LDA": 0.0}, "antipolar_shift_near_halfway_A": {"r²SCAN+rVV10": 0.35, "r²SCAN": 0.36, "PBEsol": 0.35, "LDA": 0.32}, "r²SCAN+rVV10": {"polarisation_normal_to_the_film_uC_per_cm2": 27.7, "anions'_mean_travel_against_the_cations_A": 0.532, "effective_charge_of_an_anion_over_that_travel_e": -1.93, "images": {"charge_switched_uC_per_cm2": [0.0, 7.4, 15.8, 24.4, 33.2, 41.0, 48.6, 56.3, 64.0, 72.6, 81.3, 89.7, 97.2], "energy_meV_per_formula_unit": [0.0, 10.7, 35.4, 57.0, 65.1, 61.6, 57.6, 61.5, 65.1, 57.4, 35.9, 10.9, 0.0], "largest_force_left_eV_per_A": 0.03}}, "top": {"r²SCAN+rVV10": {"a_b_c_A": [5.469, 5.014, 5.149], "angles_deg": [91.1, 88.5, 89.6], "volume_per_cation_site_A3": 35.27, "by_element": {"Hf": {"coordination": 5.8, "bond_A": 2.092, "bader_charge_e": 2.74}, "O": {"coordination": 2.9, "bond_A": 2.093, "bader_charge_e": -1.37}}, "mean_anion_shifts_from_fluorite_A": {"tetragonal_along_a": 0.469, "polar_along_c": 0.094, "antipolar_along_c": 0.301}, "mean_stress_in_the_plane_GPa": 2.4}, "gap_eV": {"r²SCAN+rVV10": 5.53, "HSE06": 6.71}}}, "across the cation planes": {"motion": "The threefold oxygens go on through a plane of cations, by the Pbcm structure. That moves charge the opposite way to the other two routes.", "barrier_meV_per_formula_unit": {"r²SCAN+rVV10": 184.5, "r²SCAN": 197.7, "PBEsol": 185.4, "LDA": 185.2, "HSE06": 214.5}, "polarisation_uC_per_cm2": {"r²SCAN+rVV10": 71.4, "r²SCAN": 73.1, "PBEsol": 70.9, "LDA": 70.2}, "steepest_slope_as_a_field_there_and_back_MV_per_cm": {"r²SCAN+rVV10": [18.0, 18.0], "r²SCAN": [18.6, 18.5], "PBEsol": [18.3, 18.3], "LDA": [19.1, 19.1]}, "reversed_state's_energy_meV_per_formula_unit": {"r²SCAN+rVV10": 0.0, "r²SCAN": 0.0, "PBEsol": 0.0, "LDA": 0.0}, "r²SCAN+rVV10": {"polarisation_normal_to_the_film_uC_per_cm2": 40.7, "anions'_mean_travel_against_the_cations_A": 0.737, "effective_charge_of_an_anion_over_that_travel_e": -2.05, "images": {"charge_switched_uC_per_cm2": [0.0, 8.4, 20.2, 35.5, 52.9, 71.4, 89.9, 107.4, 122.7, 134.4, 142.8], "energy_meV_per_formula_unit": [0.0, 11.8, 50.1, 108.1, 161.8, 183.8, 161.6, 107.6, 49.6, 11.5, 0.0], "largest_force_left_eV_per_A": 0.04}}, "top": {"r²SCAN+rVV10": {"a_b_c_A": [5.321, 5.003, 5.002], "angles_deg": [93.0, 91.7, 91.4], "volume_per_cation_site_A3": 33.22, "by_element": {"Hf": {"coordination": 6.0, "bond_A": 2.123, "bader_charge_e": 2.72}, "O": {"coordination": 3.0, "bond_A": 2.11, "bader_charge_e": -1.36}}, "mean_anion_shifts_from_fluorite_A": {"tetragonal_along_a": 0.358, "polar_along_c": 0.625, "antipolar_along_c": 0.625}, "mean_stress_in_the_plane_GPa": 8.2}, "gap_eV": {"r²SCAN+rVV10": 4.79, "HSE06": 5.77}}}}, "easiest_uniform_route": {"r²SCAN+rVV10": "with the layers changing roles", "r²SCAN": "with the layers changing roles", "PBEsol": "with the layers changing roles or by the tetragonal structure (within 2 meV)", "LDA": "by the tetragonal structure", "HSE06": "with the layers changing roles"}, "lowest_free_path_found": {"search": "PET-MAD relaxed 14 paths, towards 3 reversed states. The one that was kept, by its r²SCAN+rVV10 top, began as the route across the cation planes, taken by single rows of oxygen. It has 6 high summits in PET-MAD, of which r²SCAN+rVV10 refined 2.", "barrier_meV_per_formula_unit": {"r²SCAN+rVV10": 26.7, "HSE06": 36.6}, "PET-MAD": {"deepest_well_on_the_way_under_both_polar_states_meV_per_formula_unit": 4}, "r²SCAN+rVV10": {"barrier_eV_per_cell": 0.85, "barrier_over_the_lowest_uniform_one": 0.41, "rows_of_oxygen_at_the_top": {"under a fifth of the way": 4, "on their way": 4, "over four fifths of the way": 0}}, "top": {"r²SCAN+rVV10": {"a_b_c_A": [5.303, 5.01, 5.056], "angles_deg": [92.3, 91.3, 91.6], "volume_per_cation_site_A3": 33.53, "by_element": {"Hf": {"coordination": 6.7, "bond_A": 2.138, "bader_charge_e": 2.73}, "O": {"coordination": 3.4, "bond_A": 2.135, "bader_charge_e": -1.36}}, "mean_anion_shifts_from_fluorite_A": {"tetragonal_along_a": 0.338, "polar_along_c": 0.52, "antipolar_along_c": 0.523}, "mean_stress_in_the_plane_GPa": 5.4}, "gap_eV": {"r²SCAN+rVV10": 4.95, "HSE06": 6.08}}}, "changes": {"from": "HfO2, as a (111) film at 0% biaxial strain", "the barrier to uniform reversal by the tetragonal structure, in meV per formula unit": {"r²SCAN+rVV10": -17.5, "r²SCAN": -17.8, "PBEsol": -16.7, "LDA": -15.5, "HSE06": -12.7, "methods_agree_on_the_sign": "yes"}, "the barrier to uniform reversal with the layers changing roles, in meV per formula unit": {"r²SCAN": -27.0, "LDA": -15.2, "HSE06": -25.5, "methods_agree_on_the_sign": "yes"}, "the barrier to uniform reversal across the cation planes, in meV per formula unit": {"r²SCAN+rVV10": 13.4, "r²SCAN": 13.3, "PBEsol": 12.0, "LDA": 13.5, "HSE06": 14.2, "methods_agree_on_the_sign": "yes"}, "the barrier on the lowest free path found, in meV per formula unit": {"r²SCAN+rVV10": -35.7, "methods_agree_on_the_sign": "yes among these, but there is no value in r²SCAN, PBEsol and LDA"}, "the polarisation that reverses by the tetragonal structure, in μC/cm²": {"r²SCAN+rVV10": -5.3, "r²SCAN": -5.8, "PBEsol": -5.2, "LDA": -4.8, "methods_agree_on_the_sign": "yes"}, "the polarisation that reverses across the cation planes, in μC/cm²": {"r²SCAN+rVV10": 3.3, "r²SCAN": 3.8, "PBEsol": 3.2, "LDA": 2.8, "methods_agree_on_the_sign": "yes"}}, "r²SCAN+rVV10_structure_at_the_top_with_the_layers_changing_roles": {"cell_A": [[10.935, -0.214, 0.004], [0.264, 10.024, 0.004], [0.264, -0.214, 10.293]], "fractional_positions": {"Hf": "0.0243 0.9982 0.0134; 0.0243 0.9982 0.5134; 0.9775 0.2427 0.2584; 0.9775 0.2427 0.7583; 0.0243 0.4982 0.0134; 0.0243 0.4982 0.5134; 0.9775 0.7427 0.2584; 0.9775 0.7427 0.7583; 0.2259 0.0070 0.2593; 0.2259 0.0070 0.7593; 0.2725 0.2504 0.0146; 0.2725 0.2504 0.5146; 0.2259 0.5070 0.2593; 0.2259 0.5070 0.7593; 0.2725 0.7504 0.0146; 0.2725 0.7504 0.5146; 0.5243 0.9982 0.0134; 0.5243 0.9982 0.5134; 0.4775 0.2427 0.2583; 0.4775 0.2427 0.7583; 0.5243 0.4982 0.0134; 0.5243 0.4982 0.5134; 0.4775 0.7427 0.2584; 0.4775 0.7427 0.7583; 0.7259 0.0070 0.2593; 0.7259 0.0070 0.7593; 0.7725 0.2504 0.0146; 0.7725 0.2504 0.5146; 0.7259 0.5070 0.2593; 0.7259 0.5070 0.7593; 0.7725 0.7504 0.0146; 0.7725 0.7504 0.5146", "O": "0.1548 0.1291 0.1176; 0.0846 0.1200 0.3658; 0.1548 0.1291 0.6176; 0.0846 0.1200 0.8658; 0.0788 0.3910 0.1739; 0.1818 0.3957 0.4242; 0.0788 0.3910 0.6739; 0.1818 0.3957 0.9242; 0.1548 0.6291 0.1176; 0.0846 0.6200 0.3658; 0.1548 0.6291 0.6176; 0.0846 0.6200 0.8658; 0.0788 0.8910 0.1739; 0.1818 0.8957 0.4242; 0.0788 0.8910 0.6739; 0.1818 0.8957 0.9242; 0.4045 0.1196 0.1167; 0.3357 0.1285 0.3650; 0.4045 0.1196 0.6167; 0.3357 0.1285 0.8650; 0.3295 0.3572 0.1755; 0.4306 0.3525 0.4254; 0.3295 0.3572 0.6755; 0.4306 0.3525 0.9254; 0.4045 0.6196 0.1167; 0.3357 0.6285 0.3650; 0.4045 0.6196 0.6167; 0.3357 0.6285 0.8650; 0.3295 0.8572 0.1755; 0.4306 0.8525 0.4254; 0.3295 0.8572 0.6755; 0.4306 0.8525 0.9254; 0.6548 0.1291 0.1176; 0.5846 0.1200 0.3658; 0.6548 0.1291 0.6176; 0.5846 0.1200 0.8658; 0.5788 0.3910 0.1739; 0.6818 0.3957 0.4242; 0.5788 0.3910 0.6739; 0.6818 0.3957 0.9242; 0.6548 0.6291 0.1176; 0.5846 0.6200 0.3658; 0.6548 0.6291 0.6176; 0.5846 0.6200 0.8658; 0.5788 0.8910 0.1739; 0.6818 0.8957 0.4242; 0.5788 0.8910 0.6739; 0.6818 0.8957 0.9242; 0.9045 0.1196 0.1167; 0.8357 0.1285 0.3650; 0.9045 0.1196 0.6167; 0.8357 0.1285 0.8650; 0.8295 0.3572 0.1755; 0.9306 0.3525 0.4254; 0.8295 0.3572 0.6755; 0.9306 0.3525 0.9254; 0.9045 0.6196 0.1167; 0.8357 0.6285 0.3650; 0.9045 0.6196 0.6167; 0.8357 0.6285 0.8650; 0.8295 0.8572 0.1755; 0.9306 0.8525 0.4254; 0.8295 0.8572 0.6755; 0.9306 0.8525 0.9254"}}, "notes_on_the_results": {"doubts": ["r²SCAN+rVV10 found no saddle near the free path's top, which was only relaxed across PET-MAD's path, and wasn't relaxed in other functionals.", "The free path's top lies at 2.18 eV a cell in PET-MAD and 0.85 in r²SCAN+rVV10, where an atom has moved 0.82 Å from the path. So the search is a poor guide here, and it wasn't tested that this saddle still joins the two states."]}, "run_times": ["tighter r²SCAN+rVV10 relaxations of the phases in our DFT code, 6 runs (96 atoms): 50 to 600 s each on 8 vCPUs (AMD EPYC, Intel Xeon).", "one route's r²SCAN+rVV10 relaxations and elastic bands in our DFT code, with starts and steps from PET-MAD, 3 runs (96 atoms): 828 to 1,376 s each on 4 vCPUs (AMD EPYC).", "a search for paths with PET-MAD, and its r²SCAN+rVV10 saddles in our DFT code (96 atoms): 934 s on 8 vCPUs (AMD EPYC).", "a search for paths with PET-MAD, and its r²SCAN+rVV10 saddles in our DFT code (96 atoms): 1,073 s on 16 vCPUs (AMD EPYC).", "r²SCAN+rVV10 single points in our DFT code, with a search for lower electronic states and Bader charges (96 atoms): 1,507 s on 8 vCPUs (AMD EPYC).", "the phases, bands and saddle relaxed again in r²SCAN, in our DFT code, with steps from PET-MAD (96 atoms): 3,274 s on 4 vCPUs (AMD EPYC).", "tighter r²SCAN relaxations of the phases in our DFT code (96 atoms): 249 s on 8 vCPUs (AMD EPYC).", "r²SCAN single points in our DFT code, with a search for lower electronic states (96 atoms): 573 s on 8 vCPUs (AMD EPYC).", "the phases, bands and saddle relaxed again in PBEsol, in our DFT code, with steps from PET-MAD (96 atoms): 1,806 s on 4 vCPUs (AMD EPYC).", "tighter PBEsol relaxations of the phases in our DFT code (96 atoms): 437 s on 8 vCPUs (Intel Xeon).", "PBEsol single points in our DFT code, with a search for lower electronic states (96 atoms): 131 s on 8 vCPUs (AMD EPYC).", "the phases, bands and saddle relaxed again in LDA, in our DFT code, with steps from PET-MAD (96 atoms): 2,533 s on 4 vCPUs (AMD EPYC).", "tighter LDA relaxations of the phases in our DFT code (96 atoms): 1,458 s on 8 vCPUs (Intel Xeon).", "LDA single points in our DFT code, with a search for lower electronic states (96 atoms): 128 s on 8 vCPUs (AMD EPYC).", "HSE06 single points in our DFT code, with a search for lower electronic states (96 atoms): 77 s on one H200.", "r²SCAN+rVV10 single points in our DFT code, with a search for lower electronic states and Berry phases (96 atoms): 1,746 s on 8 vCPUs (AMD EPYC).", "r²SCAN single points in our DFT code, with a search for lower electronic states and Berry phases (96 atoms): 1,705 s on 8 vCPUs (AMD EPYC).", "PBEsol single points in our DFT code, with a search for lower electronic states and Berry phases (96 atoms): 526 s on 8 vCPUs (AMD EPYC).", "LDA single points in our DFT code, with a search for lower electronic states and Berry phases (96 atoms): 409 s on 8 vCPUs (AMD EPYC).", "HSE06 single points in our DFT code, with a search for lower electronic states (96 atoms): 81 s on one H100."]}